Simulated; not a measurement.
{"formula": "NiCu7", "space_group": "Fm-3m", "property": "electron–phonon coupling and superconductivity", "method": {"name": "Harmonic phonons and their coupling to the electrons by linear response in r²SCAN, without spin–orbit coupling, and then the isotropic Eliashberg equations, with an assumed μ* of 0.13, the conventional value (arXiv:cond-mat/9604124), which we take at the phonons' root mean square energy", "program": "dft", "known_error": "In our tests on 39 superconductors it gave 0.3 to 5.5 times the measured transition temperature, and typically 1.3 times, on 20 its λ was typically 1.5 times the value inferred from experiment, and a few metals that hardly superconduct, or don't, got transitions of up to 12 K."}, "notes": ["The mesh of phonons stands for a supercell 12 Å wide. The electrons' smearing of 0.4 eV, with which the phonons were calculated, can hide a weak charge-density wave. For the sums over the Fermi surface, the phonons and their coupling were interpolated onto a much denser mesh.", "A transition temperature of zero means that none was found down to 0.1 K."], "structure": {"cell": {"a": 7.119}, "sites": [["Ni", "4a", 0, 0, 0], ["Cu", "4b", 0.5, 0.5, 0.5], ["Cu", "24d", 0, 0.25, 0.25]], "relaxed_in": "r²SCAN", "starting_structure": "a calculated one from the Alexandria database"}, "values": {"electron_phonon_coupling_lambda": 0.09, "lambda_by_the_element_that_moves": {"Ni": 0.01, "Cu": 0.08}, "three_lowest_branches_share_of_lambda_percent": 19, "most_strongly_coupled_share_of_the_zone_that_gives_half_of_lambda_percent": 46, "superconducting_temperature_K": 0.0, "superconducting_temperature_at_other_mu_star_K": {"0.10": 0, "0.16": 0}, "superconducting_temperature_anisotropic_K": 0.0, "sommerfeld_coefficient_with_phonon_enhancement_mJ_per_K2_per_mol_of_formula_units": 6.1, "states_of_both_spins_at_fermi_level_per_eV_per_atom": 0.3, "plasma_energy_eV": 6.3, "root_mean_square_fermi_speed_1e6_m_per_s": 0.76, "coupling_weighted_logarithmic_mean_phonon_energy_meV": 19, "coupling_weighted_root_mean_square_phonon_energy_meV": 22, "lambda_times_mean_square_phonon_energy_meV2": 44, "phonon_energy_below_which_half_of_lambda_lies_meV": 21, "highest_phonon_energy_meV": 33}, "ground_state": {"method": "r²SCAN", "program": "dft", "energy_above_hull_meV_per_atom": 6, "magnetic_order": "none"}, "notes_on_the_results": {"notes": ["With an eighth of the points on the mesh for the Fermi surface, λ comes out within 1%. The full mesh's density of states is within 3% of the converged one. The phonons' own mesh wasn't refined. At q = (0.5, 0.5, 0.5) in the reciprocal axes of the cell that is given, where a distortion would double the primitive cell, the phonons are merely interpolated, so an instability there could be missed."]}, "run_times": {"this_property": ["r²SCAN single point, 2 runs (8 atoms): 3 s (5×5×5 k-mesh) and 5 s (1,024 k-points) on 4 vCPUs.", "r²SCAN relaxation (8 atoms, 432 k-points, 2 steps): 7 s on 4 vCPUs (Intel Xeon Platinum 8488C).", "r²SCAN DFPT electron–phonon coupling with its ground state, Boltzmann resistivity and Eliashberg equations (8 atoms, 432 k-points, 16-point q-mesh, 8,192-point fine k- and q-mesh): 67 min on 60 vCPUs (Intel Xeon).", "Together these used 67 vCPU-hours."]}}